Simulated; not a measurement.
{"formula": "Y3ThRu4", "space_group": "R-3m", "property": "plasma frequency and Fermi velocity", "method": {"name": "r²SCAN", "program": "The DFT code and BoltzTraP2 26.3.1", "known_error": "In our tests on 28 metals, its plasma frequencies missed the measured ones by 13% in the median and were mostly too high, most of all in the magnets Fe and FeSn, at 1.7 and 2.6 times the measured."}, "notes": ["BoltzTraP2 interpolated the bands from 396 irreducible k-points. The sums over the Fermi surface are at 300 K, without spin–orbit coupling. The plasma frequency is Drude's, unscreened. All electrons are taken to have one mean free path λ, which isn't calculated. Correlations that make electrons heavier are left out."], "values": {"plasma_frequency_eV": 4.37, "rms_fermi_velocity_1e5_m_per_s": 5.72, "resistivity_times_mean_free_path_1e-16_ohm_m2": 15.4, "lowest_plasma_frequency_eV": 4.34, "highest_plasma_frequency_eV": 4.38, "resistivity_times_mean_free_path_along_best_axis_1e-16_ohm_m2": 14.8, "resistivity_times_mean_free_path_along_worst_axis_1e-16_ohm_m2": 15.8}, "structure": {"cell": {"a": 4.863, "c": 23.539}, "sites": [["Y", "3a", 0, 0, 0], ["Y", "6c", 0, 0, 0.2537], ["Th", "3b", 0, 0, 0.5], ["Ru", "6c", 0, 0, 0.1271], ["Ru", "6c", 0, 0, 0.3786]], "relaxed_in": "r²SCAN", "starting_structure": "a calculated one from the Alexandria database"}, "ground_state": {"method": "r²SCAN", "program": "dft", "energy_above_hull_meV_per_atom": 0, "magnetic_order": "none"}, "notes_on_the_results": {"notes": ["The plasma frequency is 4.38 eV in the ab plane and 4.34 along c, with a root mean square of 4.37. On their own k-mesh, these sums have 0.45 states per eV and atom at the Fermi level.", "The resistivity times λ is 15.8 × 10⁻¹⁶ Ω m² in the ab plane and 14.8 along c, with a harmonic mean of 15.4."]}, "run_times": {"this_property": ["r²SCAN single point with band energies, 2 runs (8 atoms, 256 k-points): 11 s (bands at 58 k-points) and 17 s (bands at 144 k-points) on 4 vCPUs (Intel Xeon).", "r²SCAN single point with band energies, 3 runs (8 atoms, 256 k-points): from 6 s (bands at 396 k-points) to 8 s (bands at 320 k-points) on 16 vCPUs (AMD EPYC), summing to 20 s.", "BoltzTraP2, band interpolation and Boltzmann transport, 3 runs (8 atoms, 4 bands): from 5 s (58 irreducible k-points) to 8 s (396 irreducible k-points) on 4 vCPUs (Intel Xeon), summing to 18 s.", "Together these used 8.4 vCPU-minutes."]}}